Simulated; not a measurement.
{"formula": "Na4MgTeO6", "space_group": "C2", "property": "spin–orbit splittings at the band edges", "method": {"name": "r²SCAN with spin–orbit coupling", "program": "dft", "known_error": "In our tests on 11 semiconductors with no atom heavier than tellurium, r²SCAN's split-off energies were typically 5% under the measured ones (in Carrier and Wei, arXiv:cond-mat/0403409), while its gaps are usually too narrow, and its spin splittings have had only one test against measurement (Sakano et al., arXiv:1205.3005)."}, "notes": ["The bands, and so the gap, were made self-consistent with spin–orbit coupling, with no atom moved.", "Coordinates of k are in the reciprocal axes of the conventional cell.", "The remaining notes are on the crystal's structure and ground state.", "The gap in r²SCAN is typically 20 to 30% too narrow, by our tests."], "structure": {"cell": {"a": 5.449, "b": 9.397, "c": 5.67, "beta": 109.25}, "sites": [["Na", "2a", 0, 0, 0], ["Na", "2a", 0, 0.3177, 0], ["Na", "2a", 0, 0.6637, 0], ["Na", "2b", 0, 0.1597, 0.5], ["Mg", "2b", 0, 0.8273, 0.5], ["Te", "2b", 0, 0.4927, 0.5], ["O", "4c", 0.2001, 0.6477, 0.7077], ["O", "4c", 0.225, 0.4811, 0.296], ["O", "4c", 0.2361, 0.351, 0.709]], "relaxed_in": "r²SCAN", "starting_structure": "a guess, made by putting other elements into another crystal's structure, and relaxing or resizing it with learned potentials"}, "values": {"r²SCAN_gap_without_the_coupling_eV": 3.5, "r²SCAN_gap_with_the_coupling_eV": 3.5, "valence_top_at": "near k = (0.53, 0, 0.3)", "conduction_bottom_at": "Γ", "valence_spin_splitting_meV": 13, "conduction_spin_splitting_meV": 0, "conduction_spin_splitting_coefficient_α_eV_Å": "under 0.05"}, "ground_state": {"method": "r²SCAN", "program": "dft", "energy_above_hull_meV_per_atom": 0, "magnetic_order": "none"}, "notes_on_the_results": {"notes": ["Without the coupling, neither edge is a threefold level that lies clear of the other bands, so no split-off energy is given.", "Spins at the valence edge: the band's two branches lie 13 meV apart, with their spins along [2 0 −1]. The edge is a valley away from the k-points at which time reversal makes them meet, so it has no linear coefficient.", "Spins at the conduction edge: the band's two branches lie within 1 meV of each other. Near Γ they have no splitting that is linear in k, or one with a coefficient under 0.05 eV Å."]}, "run_times": {"this_property": ["r²SCAN+SOC single point with band energies (12 atoms, 84 k-points, with a search for the band edges over many further k-points): 87 s on 16 vCPUs (Intel Xeon)."]}}